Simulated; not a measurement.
{"reaction": "[Y(C₅H₇O₂)(H₂O)₆]²⁺ ⇌ [Y(C₅H₇O₂)(OH)(H₂O)₅]⁺ + H⁺", "what": "Loss of a proton from Y(III) with 1 × acetylacetonate, at a net charge of +2", "ligand": {"name": "acetylacetonate", "as_a_neutral_molecule": "C₅H₈O₂", "SMILES_without_its_movable_protons,_and_with_its_donors_numbered": "CC(=[O:1])[CH-:3]C(C)=[O:2]"}, "about": "An equilibrium in water at 25 °C and infinite dilution, of the sort that decides what wet etches, cleans and polishes dissolve and keep in solution. A complex here has one central atom, and is given in its lowest form found, with whatever number of bound waters that has. Ions and ligands are crossed to fill series, so many of these species would really precipitate, polymerise or react further, or form too slowly to be seen, and none of that is considered.", "series": ["Loss of a proton from M(III) with 1 × acetylacetonate, at a net charge of +2", "Loss of a proton from Y(III) with 1 × L, at a net charge of +2", "Loss of a proton from Y(III) with n × acetylacetonate, at a net charge of +3 − n", "Loss of a proton from Y(III) with 1 × acetylacetonate, at a net charge of q"], "method": {"solvent": "There are two models of the water, both inside a continuum. The fuller one gives each solute 12 explicit outer waters, beyond any that are bound to its centre. The other has no outer waters. The continuum has no hydrogen bonds, and hydrates small or highly charged ions too weakly, so without outer waters a reaction that neutralises charge is often too favourable by many powers of ten.", "structures": "The learned potential OrbMol-v2, with a cheap continuum and corrections from DFT, searched the number of bound waters, the donors, the protons' places, the shape and the conformation. The lowest forms were then relaxed in B3LYP-D4 by PySCF, in C-PCM water with SMD's radii, with def2-SVP on H to F, def2-TZVP on heavier atoms (less the main groups' f functions), and diffuse functions on N, chalcogens and halogens. They were ranked by their free energy in ωB97M-V, the main method, less 8 kJ/mol for each bound water, which is our estimate of its gain from outer waters. The lowest was given outer waters, as were any close second and any likely form with one or two more bound waters, which may last only among outer ones. The lowest of those was then taken, by that method and the potential's vibrations, or by DFT's own where those were in doubt. It's used in every method. The model with no outer waters uses the form from which that cluster was begun, which needn't be its own lowest. Except under its clusters, a species is described below as it is with no outer waters.", "outer_waters": "The learned potential searched about 250 arrangements of the outer waters on that form, and B3LYP-D4 relaxed the whole of the likeliest cluster in which the solute keeps its protons and ligands. Its vibrations are from one-sided differences of DFT's forces, less the potential's estimate of their anharmonic error. A solute X has the chemical potential of X(H₂O)₁₂, less that of (H₂O)₁₂ at a twelfth of the liquid's concentration. One minimum so stands for the liquid's many arrangements. Bound waters may come off as it relaxes, which leaves more than 12 outer ones, and those further ones are subtracted at water's own chemical potential. The solute's conformation isn't searched again among the waters, so it may keep an inner hydrogen bond that they would really open. A free ligand, or an ion with only water's ligands, usually has the mean of two or three independent searches. Any CCSD(T) value with outer waters is ωB97M-V's, plus what CCSD(T) changes in the reaction without them, in which each proton is for this counted as H₃O⁺ less H₂O. There is none if a species has another form among the waters.", "free_energies": "All methods share the terms for nuclear motion: a rigid rotor with B3LYP-D4's unscaled harmonic vibrations, from differences of its forces, with Grimme's free-rotor entropy for modes under about 100 cm⁻¹. Small imaginary wavenumbers, which waters' nearly free turns often give, count as real. The terms include the spin's multiplicity and the symmetry number, which for a complex and its clusters is that of its donors on the nearest ideal polyhedron, halved if it's chiral and its ligand isn't. A linear complex has the whole molecule's, if that is larger. Other forms, conformers and orbital degeneracy aren't counted. Solutes are at 1 mol/L, and water is the pure liquid.", "energies": "Final energies are single points by PySCF, in the def2-TZVPD basis with density fitting, in SMD's continuum of water at 25 °C, with SMD18's radii for Br and I and at least 2 Å for each metal. Elements past Kr have def2's scalar-relativistic core potentials, and there is no other relativity, no spin–orbit coupling and no counterpoise correction. The second continuum is C-PCM, with 1.2 times the van der Waals radii (1.32 Å for H, and at least 2.4 Å for metals) and no surface tensions. The values in a vacuum are on the same structures. There most ions with two or more negative charges don't bind their last electrons, which only the basis holds in.", "water": "With outer waters, a water molecule's chemical potential is the step from (H₂O)₁₂ to (H₂O)₁₃, by the means of about 16 searches of each. Without them, it's that of one molecule in the continuum, at 55.34 mol/L.", "protons": "With outer waters, the proton's chemical potential is calculated, as the step from (H₂O)₁₂ to H⁺(H₂O)₁₂. Without them it isn't calculated: its hydration free energy is −1112.5 kJ/mol, which Tissandier and colleagues derived from measurements (as given by Kelly, Cramer and Truhlar, J. Phys. Chem. B 111, 408).", "properties": "Charges, spins and Wiberg's bond orders are of ωB97M-V's orbitals in SMD, in intrinsic atomic orbitals that are built on the free atoms' Hartree–Fock orbitals. The frontier levels are that calculation's too, where the lowest empty one is often a diffuse state, and the dipole is about the centre of mass.", "tests": "Of 464 species that were searched again with twice the starts, 13 came out over 14 kJ/mol lower with outer waters, which is 2.5 powers of ten in a constant, and 13 as much higher. The largest fall was 25 kJ/mol. Of 925 searches of outer waters on ions that had several, 1 ended over 25 kJ/mol above their middle one, or the lower of two. Such a stray is left out, but wouldn't be noticed in a complex with a ligand, which nearly always has only one. In 189 reactions with no outer waters, ωB97M-V/def2-QZVPPD was 2.9 kJ/mol from the main method on average (4.2% of their free energies' mean size). In 189 reactions with no outer waters, ωB97M-V by Psi4 was 0.9 kJ/mol from the main method on average (1.3% of their free energies' mean size).", "runs": "The runs below include those on rival forms, whose warnings needn't apply to the forms that are used."}, "results": [{"model": "with 12 outer waters", "equation": "[Y(C₅H₇O₂)(H₂O)₆]²⁺ ⇌ [Y(C₅H₇O₂)(OH)(H₂O)₅]⁺ + H⁺", "known_error": "Against 183 pKa values of complexes and oxoacids that were measured, or follow from measured constants, ωB97M-V's values with 12 outer waters were 1.6 powers of ten off on average (26% of their mean size), with a mean error of −0.3. The other methods' average misses were: PBE0-D3(BJ) 2.2, r²SCAN-D4 2.6, CCSD(T) 2.1 (on 81). Between like-charged cases that differ only in the ion or the ligand, the 1548 changes were off by 55% of their measured mean size, and 90% of the 1221 of a power of ten or more had the right sign. Within one oxidation state, the 563 changes were off by 80% of their measured mean size, and 85% of the 362 of a power of ten or more had the right sign. The check of ωB97M-V, whose marks were 2 powers of ten, 50% and 85%, was missed. For the 27 with this case's charges, the mean error was −0.4, with a standard deviation of 1.6. Too few have this ion or this ligand to give an error for those.", "scatter": "Independent searches of one solute's outer waters scatter by about 6 kJ/mol, which here is a standard deviation of about 1.4 in the value.", "pKa": {"ωB97M-V": 7.6, "PBE0-D3(BJ)": 5.5, "r²SCAN-D4": 4.7}, "agreement": "The 3 methods agree in sign, and span 2.9, or 38% of ωB97M-V's value. They share the structures and the model of the water, whose errors aren't in that spread."}, {"model": "with no outer waters", "equation": "[Y(C₅H₇O₂)(H₂O)₆]²⁺ ⇌ [Y(C₅H₇O₂)(OH)(H₂O)₅]⁺ + H⁺", "known_error": "Against 184 pKa values of complexes and oxoacids that were measured, or follow from measured constants, ωB97M-V's values with no outer waters were 3.7 powers of ten off on average (61% of their mean size), with a mean error of −1.6. The other methods' average misses were: PBE0-D3(BJ) 3.7, r²SCAN-D4 3.6, LC-ωPBE-D3(BJ) 3.8, CCSD(T) 4.3 (on 98). Between like-charged cases that differ only in the ion or the ligand, the 1583 changes were off by 91% of their measured mean size, and 87% of the 1256 of a power of ten or more had the right sign. Within one oxidation state, the 564 changes were off by 118% of their measured mean size, and 85% of the 363 of a power of ten or more had the right sign. The check of ωB97M-V, whose marks were 2 powers of ten, 50% and 85%, was missed. For the 27 with this case's charges, the mean error was −3.1, with a standard deviation of 2.6. Too few have this ion or this ligand to give an error for those.", "pKa": {"ωB97M-V": 8.5, "PBE0-D3(BJ)": 11.3, "r²SCAN-D4": 9.8, "LC-ωPBE-D3(BJ)": 11.7}, "agreement": "The 4 methods agree in sign, and span 3.2, or 38% of ωB97M-V's value. They share the structures and the model of the water, whose errors aren't in that spread.", "in_another_continuum": {"ωB97M-V in C-PCM": 5.9}}], "free_energy's_parts_kJ_per_mol": {"ωB97M-V energy in a vacuum": 713.4, "ωB97M-V SMD solvation": 498.3, "the protons' cited hydration": -1112.5, "B3LYP-D4 nuclear motion, with spin and symmetry": -50.4, "total with no outer waters": 48.7, "ωB97M-V change to the model with outer waters": -5.6, "total with 12 outer waters": 43.2}, "species": [{"species": "[Y(C₅H₇O₂)(H₂O)₆]²⁺", "spin": "singlet", "coordination_number": 8, "shape": "dodecahedral", "bonds_to_the_centre": [{"donor": "carbonyl O of C₅H₇O₂", "B3LYP-D4_lengths_Å": [2.262, 2.291], "ωB97M-V_bond_orders": [0.44, 0.41]}, {"donor": "H₂O", "B3LYP-D4_lengths_Å": [2.413, 2.414, 2.432, 2.432, 2.446, 2.451], "ωB97M-V_bond_orders": [0.31, 0.31, 0.3, 0.3, 0.28, 0.28]}], "ωB97M-V_charges_e": {"Y": 1.44, "C₅H₇O₂": -0.46, "H₂O, on average": 0.17}, "most_positive_proton": {"on": "O", "ωB97M-V_charge_e": 0.434, "B3LYP-D4_bond_length_Å": 0.97}, "ωB97M-V_levels_eV": {"highest filled": -8.902, "lowest empty": 0.358}, "ωB97M-V_dipole_D": 10.38, "ωB97M-V_SMD_solvation_energy_kJ_per_mol": -825.0, "B3LYP-D4_zero_point_energy_kJ_per_mol": 669.5, "symmetry_number": 1, "searched": {"relaxations by the learned potential": 220, "constitutions ranked by DFT": 25, "forms that DFT began to relax": 9}, "other_forms": [{"form": "[Y(C₅H₇O₂)(H₂O)₇]²⁺", "spin": "singlet", "shape": "tricapped trigonal prismatic", "donors": {"carbonyl O of C₅H₇O₂": 2, "H₂O": 7}, "free_energy_above_it_with_no_outer_waters_kJ_per_mol": {"ωB97M-V": 12.3, "PBE0-D3(BJ)": 18.2, "r²SCAN-D4": 11.5, "LC-ωPBE-D3(BJ)": 19.4}}], "B3LYP-D4_harmonic_wavenumbers_cm⁻¹": "23i 31 42 54 70 76 86 90 98 104 107 117 126 129 131 141 147 150 162 164 166 173 180 199 211 233 239 240 269 283 288 289 302 309 315 330 346 361 410 416 451 454 459 464 485 496 544 573 662 676 811 956 958 1025 1025 1036 1040 1212 1292 1354 1358 1380 1422 1422 1432 1443 1554 1562 1567 1570 1571 1575 1578 1601 3032 3032 3106 3106 3154 3154 3219 3745 3753 3754 3755 3757 3760 3827 3832 3833 3833 3833 3837", "B3LYP-D4_atoms_Å": "Y 0.000 0.000 0.000; C 3.526 -1.260 -2.738; C 2.882 -0.681 -1.506; O 1.609 -0.765 -1.441; C 3.688 -0.097 -0.509; C 3.203 0.436 0.698; C 4.167 0.998 1.708; O 1.964 0.476 1.017; H 4.618 -1.147 -2.736; H 3.270 -2.330 -2.811; H 3.108 -0.767 -3.631; H 4.765 -0.081 -0.673; H 3.912 2.053 1.903; H 5.212 0.930 1.378; H 4.049 0.457 2.662; O -0.513 -0.716 2.267; O 0.300 1.932 -1.414; O -2.418 0.203 0.165; O -0.152 -2.406 0.139; O -0.429 1.990 1.365; O -1.037 -0.559 -2.144; H 0.008 -1.446 2.636; H -0.468 -0.003 2.924; H 0.734 1.774 -2.267; H 0.756 2.695 -1.024; H -2.789 0.561 0.987; H -2.909 0.631 -0.554; H 0.030 -2.896 -0.678; H -0.951 -2.806 0.517; H 0.368 2.474 1.635; H -1.032 2.659 1.004; H -1.802 -1.155 -2.141; H -0.371 -0.987 -2.707", "forms_compared_with_outer_waters": {"about": "Each is from its own search, and as DFT left it. Their free energies are by ωB97M-V and the learned potential's vibrations, and are unsure by about 10 kJ/mol. ", "forms": [{"form": "[Y(C₅H₇O₂)(H₂O)₆]²⁺", "spin": "singlet", "shape": "dodecahedral", "donors": {"carbonyl O of C₅H₇O₂": 2, "H₂O": 6}, "free_energy_kJ_per_mol": 0}, {"form": "[Y(C₅H₇O₂)(H₂O)₇]²⁺", "spin": "singlet", "shape": "capped square antiprismatic", "donors": {"carbonyl O of C₅H₇O₂": 2, "H₂O": 7}, "free_energy_kJ_per_mol": 10}]}, "its_clusters_with_outer_waters": [{"hydrogen_bonds_given_to_the_outer_waters": 11, "hydrogen_bonds_taken_from_them": 5, "ωB97M-V_charge_on_them_e": 0.43, "B3LYP-D4_bonds_to_the_centre_Å": {"carbonyl O of C₅H₇O₂": [2.327, 2.365], "H₂O": [2.341, 2.377, 2.399, 2.465, 2.486, 2.49]}, "ωB97M-V_chemical_potential_less_that_with_no_outer_waters_kJ_per_mol": -5.5}], "the_first_cluster's_B3LYP-D4_atoms_Å": "Y 0.000 0.000 0.000; C 3.839 -1.997 -1.778; C 3.064 -1.087 -0.863; O 1.863 -0.809 -1.213; C 3.679 -0.580 0.295; C 3.110 0.392 1.136; C 3.920 0.961 2.269; O 1.924 0.858 0.989; H 4.841 -2.223 -1.393; H 3.277 -2.934 -1.921; H 3.930 -1.521 -2.768; H 4.699 -0.897 0.506; H 4.059 2.042 2.108; H 4.902 0.482 2.365; H 3.357 0.846 3.210; O -0.256 -0.604 2.308; O 0.085 1.635 -1.674; O -2.420 -0.219 0.415; O 0.213 -2.467 0.264; O -0.741 2.017 1.017; O -1.147 -1.003 -1.964; H 0.421 -1.225 2.658; H -0.430 0.075 3.001; H 0.163 1.487 -2.649; H 0.354 2.569 -1.485; H -2.716 0.144 1.282; H -3.001 0.231 -0.248; H 0.681 -2.813 -0.513; H -0.703 -2.839 0.206; H -0.074 2.720 1.153; H -1.598 2.455 0.808; H -1.640 -1.795 -1.677; H -0.491 -1.312 -2.640; O 0.085 1.134 -4.359; H -0.889 1.033 -4.336; H 0.422 0.214 -4.296; O -2.408 -2.882 -0.185; H -3.092 -3.509 0.090; H -2.650 -2.005 0.192; O -3.241 3.011 0.581; H -3.468 3.941 0.439; H -3.588 2.508 -0.194; O -3.340 1.201 2.641; H -3.468 1.971 2.040; H -4.206 1.018 3.034; O 0.550 3.577 4.103; H 0.002 4.348 4.315; H -0.069 2.807 4.122; O 0.916 -1.425 -3.626; H 1.426 -1.273 -2.786; H 1.223 -2.267 -3.994; O 0.794 4.189 -1.047; H 1.098 4.094 -0.115; H 1.563 4.519 -1.535; O 1.528 3.530 1.538; H 1.233 3.629 2.476; H 1.812 2.591 1.450; O -1.042 1.313 4.120; H -1.930 1.350 3.683; H -1.207 0.984 5.017; O -2.636 0.623 -3.607; H -2.161 -0.041 -3.050; H -3.159 0.105 -4.238; O -4.005 1.220 -1.316; H -3.617 1.099 -2.218; H -4.936 0.961 -1.386; O 1.617 -2.597 2.665; H 1.206 -2.791 1.795; H 1.359 -3.335 3.238"}, {"species": "[Y(C₅H₇O₂)(OH)(H₂O)₅]⁺", "spin": "singlet", "coordination_number": 8, "shape": "square antiprismatic", "bonds_to_the_centre": [{"donor": "carbonyl O of C₅H₇O₂", "B3LYP-D4_lengths_Å": [2.303, 2.334], "ωB97M-V_bond_orders": [0.4, 0.37]}, {"donor": "OH", "B3LYP-D4_lengths_Å": [2.201], "ωB97M-V_bond_orders": [0.63]}, {"donor": "H₂O", "B3LYP-D4_lengths_Å": [2.443, 2.449, 2.471, 2.493, 2.5], "ωB97M-V_bond_orders": [0.28, 0.28, 0.27, 0.26, 0.25]}], "ωB97M-V_charges_e": {"Y": 1.36, "C₅H₇O₂": -0.51, "H₂O, on average": 0.15, "OH": -0.61}, "most_positive_proton": {"on": "O", "ωB97M-V_charge_e": 0.429, "B3LYP-D4_bond_length_Å": 0.97}, "ωB97M-V_levels_eV": {"highest filled": -8.746, "lowest empty": 0.461}, "ωB97M-V_dipole_D": 8.19, "ωB97M-V_SMD_solvation_energy_kJ_per_mol": -326.7, "B3LYP-D4_zero_point_energy_kJ_per_mol": 636.5, "symmetry_number": 0.5, "searched": {"relaxations by the learned potential": 220, "constitutions ranked by DFT": 32, "forms that DFT began to relax": 9}, "other_forms": [{"form": "[Y(C₅H₇O₂)(OH)(H₂O)₄]⁺", "spin": "singlet", "shape": "pentagonal bipyramidal", "donors": {"carbonyl O of C₅H₇O₂": 2, "H₂O": 4, "OH": 1}, "free_energy_above_it_with_no_outer_waters_kJ_per_mol": {"ωB97M-V": -3.2, "PBE0-D3(BJ)": -8.5, "r²SCAN-D4": -2.0, "LC-ωPBE-D3(BJ)": -9.3}}, {"form": "[Y(C₅H₇O₂)(OH)(H₂O)₃]⁺", "spin": "singlet", "shape": "octahedral", "donors": {"carbonyl O of C₅H₇O₂": 2, "H₂O": 3, "OH": 1}, "free_energy_above_it_with_no_outer_waters_kJ_per_mol": {"ωB97M-V": 8.8, "PBE0-D3(BJ)": -1.7, "r²SCAN-D4": 12.5, "LC-ωPBE-D3(BJ)": -3.4}}], "B3LYP-D4_harmonic_wavenumbers_cm⁻¹": "39 46 62 76 81 88 92 96 102 107 109 113 125 130 140 142 149 155 159 164 168 191 202 209 218 232 232 240 243 268 272 286 304 308 341 393 408 411 416 431 443 450 455 480 510 541 577 660 677 805 953 955 1024 1025 1036 1038 1214 1287 1353 1357 1386 1422 1423 1432 1448 1550 1556 1558 1560 1567 1572 1604 3031 3031 3106 3106 3152 3152 3215 3734 3756 3757 3758 3762 3815 3828 3836 3836 3837 3839", "B3LYP-D4_atoms_Å": "Y 0.000 0.000 0.000; C -1.685 0.258 4.316; C -0.657 -0.065 3.262; O -0.888 0.385 2.090; C 0.483 -0.815 3.616; C 1.557 -1.109 2.750; C 2.765 -1.831 3.291; O 1.589 -0.794 1.514; H -2.669 -0.115 3.989; H -1.438 -0.172 5.295; H -1.771 1.354 4.412; H 0.570 -1.138 4.652; H 3.659 -1.203 3.141; H 2.669 -2.077 4.357; H 2.922 -2.758 2.715; O -0.708 -2.307 0.655; O -0.631 2.359 0.184; O 0.120 1.032 -2.266; O 2.119 1.239 -0.282; O 1.225 -1.583 -1.400; O -2.010 -0.410 -0.797; H -0.712 -2.493 1.608; H -1.641 -2.318 0.384; H -1.336 2.513 0.833; H -0.933 2.775 -0.639; H 0.994 1.130 -2.676; H -0.429 0.592 -2.934; H 2.694 1.086 0.486; H 2.079 2.202 -0.391; H 1.118 -1.485 -2.360; H 1.025 -2.514 -1.209; H -2.406 0.203 -1.431", "forms_compared_with_outer_waters": {"about": "Each is from its own search, and as DFT left it. Their free energies are by ωB97M-V and the learned potential's vibrations, and are unsure by about 10 kJ/mol. ", "forms": [{"form": "[Y(C₅H₇O₂)(OH)(H₂O)₅]⁺", "spin": "singlet", "shape": "square antiprismatic", "donors": {"carbonyl O of C₅H₇O₂": 2, "H₂O": 5, "OH": 1}, "free_energy_kJ_per_mol": 0}, {"form": "[Y(C₅H₇O₂)(OH)(H₂O)₅]⁺", "spin": "singlet", "shape": "dodecahedral", "donors": {"carbonyl O of C₅H₇O₂": 2, "H₂O": 5, "OH": 1}, "free_energy_kJ_per_mol": 11}, {"form": "[Y(C₅H₇O₂)(OH)(H₂O)₄]⁺", "spin": "singlet", "shape": "pentagonal bipyramidal", "donors": {"carbonyl O of C₅H₇O₂": 2, "H₂O": 4, "OH": 1}, "free_energy_kJ_per_mol": 15}]}, "its_clusters_with_outer_waters": [{"hydrogen_bonds_given_to_the_outer_waters": 9, "hydrogen_bonds_taken_from_them": 7, "ωB97M-V_charge_on_them_e": 0.11, "B3LYP-D4_bonds_to_the_centre_Å": {"carbonyl O of C₅H₇O₂": [2.34, 2.369], "OH": [2.272], "H₂O": [2.423, 2.435, 2.459, 2.492, 2.51]}, "ωB97M-V_chemical_potential_less_that_with_no_outer_waters_kJ_per_mol": -18.1}], "the_first_cluster's_B3LYP-D4_atoms_Å": "Y 0.000 0.000 0.000; C -1.270 0.556 4.480; C -0.432 0.042 3.338; O -0.774 0.431 2.166; C 0.654 -0.805 3.620; C 1.541 -1.374 2.682; C 2.698 -2.202 3.177; O 1.440 -1.239 1.417; H -2.321 0.266 4.316; H -0.934 0.178 5.453; H -1.238 1.658 4.487; H 0.840 -1.031 4.669; H 3.640 -1.708 2.886; H 2.686 -2.337 4.266; H 2.683 -3.186 2.681; O -1.192 -2.078 0.750; O -0.870 2.330 -0.140; O 0.768 1.034 -2.052; O 1.789 1.446 0.798; O 0.953 -1.751 -1.439; O -1.861 -0.218 -1.285; H -0.745 -2.437 1.532; H -2.151 -2.002 1.016; H -1.556 2.509 0.540; H -1.320 2.502 -1.008; H 1.604 1.555 -2.130; H 0.676 0.502 -2.867; H 2.697 1.190 0.509; H 1.712 2.394 0.552; H 0.854 -1.516 -2.391; H 0.480 -2.613 -1.358; H -1.910 0.537 -1.889; O 3.511 -1.827 -0.275; H 2.887 -1.921 -1.020; H 2.870 -1.691 0.465; O -4.049 0.414 0.027; H -3.750 1.070 0.696; H -3.200 0.153 -0.459; O -1.988 -2.098 -3.076; H -2.012 -1.379 -2.352; H -2.868 -2.112 -3.479; O -4.753 2.155 -1.976; H -5.209 1.672 -2.682; H -4.605 1.489 -1.258; O -0.811 -3.900 -1.309; H -1.314 -3.436 -2.017; H -1.069 -3.405 -0.500; O -2.798 2.149 1.812; H -2.108 1.504 2.119; H -3.044 2.680 2.583; O 3.053 2.512 -2.065; H 3.538 2.658 -2.890; H 3.618 1.922 -1.511; O 0.283 -0.914 -3.988; H 0.695 -1.273 -4.788; H -0.588 -1.371 -3.883; O 1.394 4.000 -0.275; H 1.908 3.656 -1.033; H 0.512 3.578 -0.345; O -3.760 -1.843 1.505; H -4.014 -1.038 0.982; H -4.323 -2.556 1.170; O 4.231 0.772 -0.301; H 5.063 0.895 0.179; H 4.075 -0.211 -0.346; O -2.160 2.885 -2.468; H -3.109 2.613 -2.382; H -1.839 2.459 -3.277"}], "run_times": ["a search by a learned potential (OrbMol-v2, with a cheap continuum), with single points and forces by B3LYP-D4 in C-PCM water in PySCF, 2 runs (38 to 39 atoms): 1,237 to 1,293 s each on 16 vCPUs (AMD EPYC).", "relaxation of the likeliest forms by B3LYP-D4 in C-PCM water, in PySCF, 3 runs (35 to 39 atoms): 444 to 1,718 s each on 16 vCPUs (AMD EPYC).", "a search by a learned potential (OrbMol-v2, with a cheap continuum), with single points by B3LYP-D4 in C-PCM water in PySCF (3 atoms): 18 s on 8 vCPUs (AMD EPYC).", "relaxation of the likeliest forms by B3LYP-D4 in C-PCM water, in PySCF (3 atoms): 17 s on 4 vCPUs (AMD EPYC).", "vibrations by B3LYP-D4 in C-PCM water, in PySCF (3 atoms): 5 s on 4 vCPUs (AMD EPYC).", "def2-TZVPD single points in PySCF, in four functionals in SMD water, and in ωB97M-V also in C-PCM and a vacuum, 2 runs (3 to 26 atoms): 11 to 1,327 s each on 4 vCPUs (AMD EPYC).", "def2-TZVPD single points in PySCF, in four functionals in SMD water, and in ωB97M-V also in C-PCM and a vacuum, 9 runs (29 to 36 atoms): 831 to 2,160 s each on 8 vCPUs (AMD EPYC, Intel Xeon).", "vibrations by B3LYP-D4 in C-PCM water, in PySCF, 5 runs (26 to 33 atoms): 724 to 1,984 s each on 16 vCPUs (AMD EPYC, Intel Xeon).", "vibrations by B3LYP-D4 in C-PCM water, in PySCF, 2 runs (36 atoms): 1,532 to 1,618 s each on 32 vCPUs (AMD EPYC).", "a search of outer waters by a learned potential (OrbMol-v2, with a cheap continuum), 5 runs (65 to 72 atoms): 974 to 1,898 s each on 32 vCPUs (AMD EPYC, Intel Xeon).", "relaxation with outer waters by B3LYP-D4 in C-PCM water, in PySCF, 5 runs (65 to 72 atoms): 995 to 2,591 s each on 32 vCPUs (AMD EPYC, Intel Xeon).", "def2-TZVPD single points in PySCF, in three functionals in SMD water, 3 runs (65 to 69 atoms): 2,140 to 3,245 s each on 32 vCPUs (AMD EPYC).", "def2-TZVPD single points in PySCF, in three functionals in SMD water, 2 runs (71 to 72 atoms): 1,478 to 1,670 s each on 60 vCPUs (Intel Xeon).", "vibrations with outer waters by B3LYP-D4 in C-PCM water, in PySCF, 8 runs (68 to 69 atoms): 3,190 to 7,197 s each on 32 vCPUs (AMD EPYC, Intel Xeon).", "relaxation of the likeliest forms by B3LYP-D4 in C-PCM water, in PySCF (29 atoms): 379 s on 8 vCPUs (AMD EPYC).", "a search for forms with more bound waters by a learned potential (OrbMol-v2, with a cheap continuum), with single points by B3LYP-D4 in C-PCM water in PySCF (35 atoms): 141 s on 8 vCPUs (Intel Xeon)."]}